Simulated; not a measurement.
{"formula": "PaRuP", "space_group": "P-6m2", "property": "plasma frequency and Fermi velocity", "method": {"name": "r²SCAN", "program": "The DFT code and BoltzTraP2 26.3.1", "known_error": "In our tests on 28 metals, its plasma frequencies missed the measured ones by 13% in the median and were mostly too high, most of all in the magnets Fe and FeSn, at 1.7 and 2.6 times the measured."}, "notes": ["BoltzTraP2 interpolated the bands from 728 irreducible k-points. The sums over the Fermi surface are at 300 K, without spin–orbit coupling. The plasma frequency is Drude's, unscreened. All electrons are taken to have one mean free path λ, which isn't calculated. Correlations that make electrons heavier are left out.", "In reality an actinide's 5f bands are much changed by spin–orbit coupling and by correlation, which are left out, so these figures are only a rough guide wherever those bands reach the Fermi level.", "The remaining notes are on the crystal's structure and ground state.", "Few compounds of Pa have been made, so a missing competing phase is likelier than usual.", "DFT can miss strong correlation in the 5f bands of protactinium, so the real states at the Fermi level may be quite different."], "values": {"plasma_frequency_eV": 3.05, "rms_fermi_velocity_1e5_m_per_s": 3.7, "resistivity_times_mean_free_path_1e-16_ohm_m2": 20.6, "lowest_plasma_frequency_eV": 2.34, "highest_plasma_frequency_eV": 4.11, "resistivity_times_mean_free_path_along_best_axis_1e-16_ohm_m2": 12.1, "resistivity_times_mean_free_path_along_worst_axis_1e-16_ohm_m2": 31.6}, "structure": {"cell": {"a": 4.161, "c": 3.595}, "sites": [["Pa", "1a", 0, 0, 0], ["Ru", "1d", "1/3", "2/3", 0.5], ["P", "1f", "2/3", "1/3", 0.5]], "relaxed_in": "r²SCAN", "starting_structure": "a calculated one from the Alexandria database"}, "ground_state": {"method": "r²SCAN", "program": "dft", "energy_above_hull_meV_per_atom": 11, "magnetic_order": "none"}, "notes_on_the_results": {"notes": ["The plasma frequency is 2.34 eV in the ab plane and 4.11 along c, with a root mean square of 3.05. On their own k-mesh, these sums have 0.47 states per eV and atom at the Fermi level.", "The resistivity times λ is 31.6 × 10⁻¹⁶ Ω m² in the ab plane and 12.1 along c, with a harmonic mean of 20.6."]}, "run_times": {"this_property": ["r²SCAN single point with band energies, 5 runs (3 atoms, 1,100 k-points): from 9 s (bands at 112 k-points) to 16 s (bands at 728 k-points) on 4 vCPUs (Intel Xeon), summing to 66 s.", "BoltzTraP2, band interpolation and Boltzmann transport, 3 runs (3 atoms, 3 bands): from 5 s (112 irreducible k-points) to 8 s (728 irreducible k-points) on 4 vCPUs (Intel Xeon), summing to 20 s.", "Together these used 5.7 vCPU-minutes."]}}